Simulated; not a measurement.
{"formula": "SrAgAsO4", "space_group": "Cmcm", "property": "point defect", "of": {"defect": "La on Sr's site"}, "method": {"name": "r²SCAN supercell at one k-point, searched from several starting structures in PBEsol, corrected for its size, and set against HSE06's band edges", "program": "VASP 6.6.1, with our DFT code for the band edges and the permittivity, and pydefect 0.10.1 for the correction"}, "notes": ["Charges from +1 to −1 were calculated, in a supercell of 84 atoms whose images lie 9.7 Å apart. There, at one mean-value k-point, away from Γ, VASP relaxed eleven defect structures with PBEsol, and then, with r²SCAN, the best at each charge that the defect held. A relaxation stops, often at its first step in the second functional, once it is predicted to gain under 4 meV more in the first or 8 meV in the second, and that gain is counted. One that runs out of steps may have up to 50 meV left. The size correction (after Kumagai and Oba) uses a static permittivity of 7.4 to 13.7 by axis.", "The remaining notes are on the crystal's structure and ground state.", "r²SCAN puts Cu's and Ag's filled d levels too high, so such a compound's gap is typically 0.8 to 1.5 eV too narrow, and can close."], "caution": "Some of these results are doubtful; see the notes after them.", "values": {"host_band_gap_eV": 3.12, "stable_charges": [1, 0, -1], "transition_levels": [{"charges": "+1/0", "above_valence_band_eV": 3.07, "below_conduction_band_eV": 0.06, "kind": "shallow donor"}, {"charges": "0/-1", "above_valence_band_eV": 3.09, "below_conduction_band_eV": 0.03}], "formation_energy_with_fermi_level_at_valence_band_top_eV": {"+1": -0.76, "0": 2.31, "-1": 5.4}, "formation_energy_with_fermi_level_in_mid_gap_eV": 0.8, "growth_for_these_energies": {"chemical_potentials_from_elements_at_0_K_eV": {"La": -9.59, "Sr": -6.88}, "in_equilibrium_with": ["the phases into which the crystal would decompose, in its place", "elemental Ag", "solid Sr₃(AsO₄)₂ from the Materials Project", "solid Ag₃AsO₄ (structure by analogy)", "solid LaAsO₄ from the Materials Project", "solid SrAs₂O₆ from the Materials Project"]}}, "structure": {"cell": {"a": 6.1, "b": 9.677, "c": 7.206}, "sites": [["Ag", "4c", 0, 0.3146, 0.25], ["Sr", "4a", 0, 0, 0], ["As", "4c", 0, 0.647, 0.25], ["O", "8f", 0, 0.2521, 0.5593], ["O", "8g", 0.2231, 0.541, 0.25]], "relaxed_in": "r²SCAN", "starting_structure": "a calculated one, made by putting other elements into a structure from the Materials Project or the Crystallography Open Database and relaxing it with the learned potential PET-OMat"}, "ground_state": {"method": "r²SCAN", "program": "our DFT code", "energy_above_hull_meV_per_atom": 37, "magnetic_order": "none"}, "notes_on_the_results": {"notes": ["Aligned by the mean electrostatic potential, HSE06's valence-band top lies 0.83 eV below r²SCAN's, and its conduction-band bottom 0.41 eV above r²SCAN's, whose gap is 1.88 eV with the supercell's settings. Unless it is said below, a deep level stays put while those edges move, so its depth changes by that edge's shift.", "The level (+1/0) is shallow: no deeper state of its electron was found by a search that began in PBEsol, and a hydrogen-like model with a calculated band mass of 0.38 free-electron masses binds it by roughly 0.055 eV.", "At a charge of +1, it has 6 O at 2.42 Å, where Sr had 6 O at 2.49 Å. At a charge of −1, it has 7 O at 2.35 to 2.71 Å, where Sr had 6 O at 2.49 Å, and lies 0.5 Å off the site, and 2 O atoms have moved 1.3 to 1.5 Å off their sites.", "By these energies the crystal can't form from O₂ at 1000 K and 1 bar (−1.10 eV for O), so, of the growths that its competing phases allow, the one that needs the least of that gas is taken, whether or not it is the best. These energies put the crystal 37 meV per atom above its competing phases of other formulas, so it is taken as level with them, which narrows the chemical potentials' range or fixes them.", "Where La has a partly filled d or f shell, its levels are less sure, since r²SCAN misplaces such a shell. At a charge of −1 the extra electrons spread widely from each of the search's usual starting structures that settled in PBEsol, whose conduction band lies too low. So four distorted starting structures were relaxed again at a k-point where that band lies 0.55 eV higher. The lowest structure that kept those electrons localised was relaxed in r²SCAN at the usual k-point, and kept them there too.", "With the Fermi level less than 0.76 eV above the valence-band top its energy is below zero, so it would form until it had pushed the Fermi level back.", "The level (0/−1) lies so near the conduction-band bottom that the charge −1 may not be stable. Only the nearest neighbours are listed, so longer bonds may be left out. HSE06 often makes so wide a gap too narrow, by a few tenths of an eV or, in the widest, by over 2 eV, so levels may lie further from one edge or both than is given, and one just inside the true gap may be missed. The edges' error also passes into the formation energies of charged states, and of those with a shallow or localised carrier."], "on_the_method": {"known_error": "Twenty donors' levels were 0.15 eV from measured ones on average, but the seven deeper than 0.1 eV were 0.4 off and the worst 1.4; formation energies were 0.5 eV off for Schottky and Frenkel pairs, nearly all in halides, and a like calculation of neutral oxygen vacancies was 0.8 eV off."}}, "run_times": {"this_property": ["Our DFT code, r²SCAN single point (14 atoms, 48 k-points): 7 s on 4 vCPUs (Intel Xeon).", "Our DFT code, HSE06 single point with band energies (14 atoms, 48 k-points, bands at 3 k-points): 52 s on 16 vCPUs (AMD EPYC).", "Our DFT code, r²SCAN single point with band energies (14 atoms, 90 k-points, bands at 4 k-points): 12 s on 4 vCPUs (Intel Xeon).", "Our DFT code, r²SCAN DFPT Γ-point phonons, permittivity and Born charges with their ground state (14 atoms, 72 k-points, further k-points of its own for the field's response): 6.0 min on 4 vCPUs (AMD EPYC 7R43).", "pydefect, finite-size charge corrections, 11 runs: 2 to 4 s each on 4 vCPUs, summing to 33 s.", "Its runs, timed or not, include those on the perfect crystal, and any on an element, but not those behind its hull of competing phases."]}}